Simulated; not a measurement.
{"formula": "Tl3CrF6", "space_group": "P2_1/c", "property": "relaxed structure and formation energy", "method": {"name": "r²SCAN+U (U = 1 eV on Cr)", "program": "our DFT code", "known_error": "On oxides and halides with a U in our tests, it missed measured formation enthalpies by 0.03 eV per atom and volumes by 1% on average. Its competing phases and elements may have used any of our builds. Put on one zero, their energies agreed within 0.13 meV per atom in nine of ten, but about one magnetic run in fifty ended in another state."}, "notes": ["A learned potential took the relaxation's first steps, and DFT finished it. No distortion of lower symmetry was looked for, except any that an order of spins or orbitals brings, so the crystal may be unstable against one.", "The values with spin–orbit coupling rest on a further run, with no atom moved and the spins started along c. All the others leave it out. In our tests on six compounds, our DFT code and VASP differed by 0.01 eV per atom on average in the coupling's effect on the formation energy.", "The hull is built from a list of measured and predicted phases of these elements, in the same method. Most of those were relaxed by a learned potential and then loosely by DFT, which in a few left the potential's cell as it was.", "The energies of the metals with a U, and of O₂, F₂ and Cl₂, each have a shift that is fitted to measured formation enthalpies.", "In our tests on fluorides of Cr and Co, the method favoured the metal's higher valence by about 0.2 eV per metal atom, which bears on the energy above the hull.", "A label such as Tl1 counts that element's sites, in the structure's order.", "The formation energy is relative to hcp Tl, Cr's fitted energy and F₂'s fitted energy.", "In our tests on five chlorides and bromides, the gap in r²SCAN with a U was up to 1.5 eV too narrow. We have tested no fluoride, whose gap may be several eV too narrow.", "With spin–orbit coupling a gap in r²SCAN+U is usually too narrow, so it needn't be nearer the real one than the gap without.", "r²SCAN+U can choose the wrong magnetic order, or give one to a crystal that really has none."], "caution": "Some of these results are doubtful; see the notes after them.", "values": {"formation_energy_eV_per_atom": -2.424, "energy_above_hull_meV_per_atom": 0, "band_gap_eV": 3.25, "gap_is_direct": false, "least_direct_gap_eV": 3.35, "density_g_per_cm3": 7.15, "volume_Å3_per_atom": 18.1, "magnetic_order": "ferromagnetic", "kind_of_order_is_decided_in_this_method": false, "net_moment_μB_per_formula_unit": 3.0, "formation_energy_with_spin_orbit_eV_per_atom": -2.365, "band_gap_with_spin_orbit_eV": 3.1, "dimensions_of_bonding": 3, "is_polar": false, "nearest_neighbours_Å": {"Cr–F": 1.92, "Tl–F": 2.71}, "neighbours": {"Tl1": "6 F (2 at 2.71, 2 at 2.72 and 2 at 2.74 Å) [TlF₆ octahedron, angles 74 to 106°]", "Tl2": "7 F at 2.73 to 3.24 Å [2 more F at 3.50 to 3.55 Å]", "Cr": "6 F at 1.92 Å [CrF₆ octahedron]", "F1": "1 Cr at 1.92 Å and 3 Tl (1 at 2.71, 1 at 2.74 and 1 at 2.78 Å)", "F2": "1 Cr at 1.92 Å and 4 Tl (3 at 2.72 to 2.87 and 1 at 3.24 Å)", "F3": "1 Cr at 1.92 Å and 3 Tl (1 at 2.73, 1 at 2.74 and 1 at 2.96 Å)"}, "shortest_distances_of_other_pairs_Å": {"Tl–Cr": 3.57, "Tl–Tl": 3.78}, "lowest_mixture_of_other_formulas": [{"formula": "TlCrF4", "space_group": "C2/c", "share_of_atoms": 0.6, "formation_energy_eV_per_atom": -2.726, "structure_is_by_analogy": true}, {"formula": "TlF", "space_group": "Pbcm", "share_of_atoms": 0.4, "formation_energy_eV_per_atom": -1.893, "structure_is_from": "the Materials Project"}], "energy_above_that_mixture_meV_per_atom": -31}, "structure": {"cell": {"a": 5.907, "b": 6.792, "c": 10.654, "beta": 122.13}, "sites": [["Tl", "2a", 0, 0, 0], ["Tl", "4e", 0.25, 0.034, 0.7395], ["Cr", "2d", 0.5, 0, 0.5], ["F", "4e", 0.227, 0.653, 0.0013], ["F", "4e", 0.2522, 0.068, 0.2963], ["F", "4e", 0.3837, 0.2225, 0.5621]], "relaxed_in": "r²SCAN+U (U = 1 eV on Cr)", "before_relaxation": {"source": "a guess, made by putting other elements into another crystal's structure, and relaxing or resizing it with learned potentials", "space_group": "P2_1/c", "cell": {"a": 6.019, "b": 6.72, "c": 10.839, "beta": 123.7}, "sites": [["Tl", "2a", 0, 0, 0], ["Tl", "4e", 0.2513, 0.0372, 0.7392], ["Cr", "2d", 0.5, 0, 0.5], ["F", "4e", 0.2384, 0.6627, 0.0017], ["F", "4e", 0.2466, 0.0589, 0.2942], ["F", "4e", 0.3714, 0.2223, 0.5537]]}}, "notes_on_the_results": {"notes": ["The lowest orders that were compared lie within 1 meV per magnetic atom of each other, so in this method the crystal would order only below about 10 K, if at all, unless other pairs of spins couple more strongly.", "Through its 6 F, Tl1 shares faces with 2 Tl, edges with 2 Tl, and corners with 4 Tl (Tl–F–Tl 85 to 101°) and 6 Cr. Through its 7 F, Tl2 shares faces with 1 Tl and 1 Cr, edges with 4 Tl and 1 Cr, and corners with 6 Tl and 2 Cr. Through its 6 F, Cr shares faces with 2 Tl, edges with 2 Tl, and corners with 10 Tl.", "Another structure of this formula, one from the Materials Project in space group Fm-3m, lies 26 meV per atom above the crystal.", "The relaxed crystal is itself among the listed phases, one built by analogy with a form of Tl₃VF₆.", "The magnetic order is undecided, since the lowest states are too close to rank with confidence.", "The gap depends on the order: in r²SCAN+U and on the same k-points, another state, with opposed spins and no net moment, has a gap that is 0.12 eV wider.", "Occupations of the d shells' natural orbitals, out of 1 for each spin, with U = 1 eV on Cr: Cr, majority 0.98 × 2, 0.97, 0.25, 0.24 and minority 0.20 × 2, 0.09, 0.08 × 2.", "The band gap is indirect, from the zone-boundary point k = (0.5, 0.5, −0.5) to a point near k = (0.5, 0.43, 0). Both edges of the gap belong to the majority spin. The least direct gap within one spin lies at a point near k = (0.5, 0.43, 0). Here k is in the reciprocal axes of the conventional cell."]}, "run_times": {"relaxation_and_ground_state": ["The learned potential PET-OMat, first guess at the structure, which DFT may not use (20 atoms): 11 s on 4 vCPUs (AMD EPYC).", "Our DFT code, r²SCAN+U single point, 4 runs (20 atoms): from 13 s (24 k-points, spin-polarised) to 27 s (24 k-points, spin-polarised, light settings) on 4 vCPUs, summing to 68 s.", "Our DFT code, r²SCAN+U single point, 9 runs (spin-polarised, light settings): from 8 s (40 atoms, 18 k-points) to 20 s (40 atoms, 12 k-points) on 16 vCPUs, summing to 1.8 min.", "Our DFT code, r²SCAN+U relaxation, 5 runs (spin-polarised): from 28 s (20 atoms, 120 k-points, 2 steps) to 2.0 min (40 atoms, 60 k-points, 2 steps) on 16 vCPUs (Intel Xeon), summing to 4.7 min.", "Our DFT code, r²SCAN+U single point with band energies, 4 runs (20 atoms, spin-polarised): from 23 s (24 k-points, bands at 19 k-points) to 64 s (120 k-points, bands at 80 k-points) on 16 vCPUs (Intel Xeon), summing to 2.6 min.", "Our DFT code, r²SCAN+U+SOC single point with band energies, 2 runs (20 atoms, 24 k-points): 35 s (with a search for the band edges over many further k-points) and 54 s (bands at 19 k-points) on 16 vCPUs (Intel Xeon).", "Together these used 2.9 vCPU-hours."]}}